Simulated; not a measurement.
{"formula": "CrCu7", "space_group": "Fm-3m", "property": "orbital make-up of the electronic states", "method": {"name": "r²SCAN, with Löwdin's projections of the states", "program": "our DFT code", "known_error": "In our tests on 61 crystals, our DFT code and VASP agreed within 0.05 eV on a centre and 1 point on a share nine times in ten, but another choice of orbitals often changes a share by 10 to 60% of itself, and typically moves a centre by 0.1 eV, or by 0.3 for an early metal's d and 0.7 for a metal's p."}, "notes": ["Our DFT code projects the states on free atoms' orbitals, made orthogonal by Löwdin's method, and our own script averages over energy, so counts and shares are approximate.", "A shell's centre is the mean energy of the middle 80% of its filled states, over all its element's atoms, and its marks are the means around their 10% and 90% points. Its count includes its share of the bonds, so a formally empty shell has one too.", "Energies are from the Fermi level, and states are counted down to −12 eV, or −17 for Cr 3d. A shell may have gaps between its marks, so its centre is a mean and needn't be a level. Weight in a distant band can pull a mark far out, and the centre too.", "Densities of states are of both spins, and are converged to about 5%, except beside narrow peaks and in dips. Those at the Fermi level are averaged over about 0.1 eV, so beside a steep edge they take in its tail.", "The remaining notes are on the crystal's structure and ground state.", "r²SCAN puts the magnetic metals Cr, Fe and Co too low in energy beside many of their compounds, so one that has been made can seem unstable, most of all where that element is among its competing phases.", "r²SCAN can give a metal moments that are too large, or that the real one lacks, and can choose the wrong order."], "caution": "Some of these results are doubtful; see the notes after them.", "structure": {"cell": {"a": 7.26}, "sites": [["Cr", "4a", 0, 0, 0], ["Cu", "4b", 0.5, 0.5, 0.5], ["Cu", "24d", 0, 0.25, 0.25]], "relaxed_in": "r²SCAN", "starting_structure": "a calculated one from the Alexandria database"}, "values": {"filled_shells": {"Cr 3d": {"electrons_per_atom": 5.1, "centre_eV": -2.02, "lower_mark_eV": -4.8, "upper_mark_eV": -0.7}, "Cu 3d": {"electrons_per_atom": 9.8, "centre_eV": -3.06, "lower_mark_eV": -4.5, "upper_mark_eV": -1.8}}, "states_at_the_fermi_level_per_eV_per_atom": 0.33, "mean_states_per_eV_per_atom_in_ranges_from_the_fermi_level": {"−1.5 to 0 eV": 0.65, "−0.3 to 0 eV": 0.34, "0 to 0.3 eV": 0.3, "0 to 1.5 eV": 0.29}, "shares_at_the_fermi_level_percent": {"Cu 3d": 29, "Cr 3d": 15, "the rest": 57}, "states_at_the_fermi_level_per_eV_per_atom_of_its_element": {"Cr 3d": 0.39, "Cu 3d": 0.11}}, "ground_state": {"method": "r²SCAN", "program": "our DFT code", "energy_above_hull_meV_per_atom": 88, "magnetic_order": "ferromagnetic"}, "notes_on_the_results": {"notes": ["Within 1.5 eV of the Fermi level the density of states, per eV and atom and averaged over about 0.1 eV, is highest (1.12) at −1.05 eV. Within 1.5 eV of the Fermi level it is lowest (0.23) at +0.40 eV.", "The rest of the states lies in shells that aren't named, such as most elements' outer s, or in no orbital, as between the atoms. At the Fermi level it is so large that the named shells are a poor description. Most metals' empty p shells aren't projected on, so their neighbours' counts and shares take in part of that weight."]}, "run_times": {"this_property": ["Our DFT code, r²SCAN single point with density of states (8 atoms, 9×9×9 k-mesh, 16×16×16 k-mesh for the density of states, spin-polarised): 36 s on 16 vCPUs (Intel Xeon)."]}}